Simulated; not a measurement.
{"formula": "CaRuSb2", "space_group": "P4/nmm", "property": "Bader charges", "method": {"name": "r²SCAN, with Bader's analysis of the density", "program": "our DFT code", "known_error": "In our tests on over 100 crystals, our DFT code's and VASP's mean charges of an element differed by 0.01 e in the median, and by about 0.3 e at most, in perchlorates, where our DFT code's match a calculation with all the electrons."}, "notes": ["Sites are numbered by element in the order of the structure's list, and are given only where an element's atoms differ by 0.05 e or more.", "A Bader charge is not an oxidation state: in a salt it's usually smaller, and in an alloy it also counts how the atoms share the space.", "Our own script averages the atoms' charges, and gives any maximum of the density on a bond between two like atoms of a non-metal or metalloid to those atoms.", "Electrons between the atoms, as in an electride, count as an atom's unless the density has a maximum there.", "The values leave out spin–orbit coupling."], "values": {"mean_charges_e": {"Ca": 1.42, "Ru": -0.59, "Sb": -0.41}, "charges_of_unlike_sites_e": {"Sb1": -0.58, "Sb2": -0.25}, "mean_basin_volumes_Å3": {"Ca": 14.3, "Ru": 20.5, "Sb": 31.4}}, "structure": {"origin_choice": 2, "cell": {"a": 4.367, "c": 10.224}, "sites": [["Ca", "2c", 0.25, 0.25, 0.2486], ["Ru", "2a", 0.75, 0.25, 0], ["Sb", "2b", 0.75, 0.25, 0.5], ["Sb", "2c", 0.25, 0.25, 0.863]], "relaxed_in": "r²SCAN", "starting_structure": "a calculated one from the Alexandria database"}, "ground_state": {"method": "r²SCAN", "program": "our DFT code", "energy_above_hull_meV_per_atom": 73, "magnetic_order": "none"}, "run_times": {"this_property": ["Our DFT code, r²SCAN single point with Bader charges (8 atoms, 432 k-points): 22 s on 4 vCPUs (AMD EPYC)."]}}